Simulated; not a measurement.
{"formula": "BaAu2Te2S6", "space_group": "P-1", "property": "refractive index and optical absorption", "method": {"name": "r²SCAN+rVV10 by independent particles, moved to HSE06's gap, without excitons, local fields, phonons or spin–orbit coupling", "program": "dft", "known_error": "In our tests on 54 crystals with direct gaps over 1.2 eV, it missed the refractive index measured below the gap by 3% on average, while Abbe numbers were about a quarter too high, and absorption near the edge was often only half the measured."}, "notes": ["Local fields, which are strong in a molecule or a molecular ion, would lower the index most along its bonds, and can halve the birefringence. If p, d or f levels of Au and Te form a band edge, spin–orbit coupling mixes them, which can shrink the spread between polarisations.", "The onsets share the error of HSE06's gap. In our tests on 150 semiconductors to which it gave 1 to 4 eV, HSE06 missed the measured gap by 0.3 eV on average, and was up to about 1 eV too narrow in ionic ones.", "Coordinates of k are in the reciprocal axes of the conventional cell.", "The remaining notes are on the crystal's structure and ground state.", "The gap in r²SCAN+rVV10 is typically 20 to 30% too narrow, by our tests.", "With spin–orbit coupling a gap in r²SCAN+rVV10 is usually too narrow, so it needn't be nearer the real one than the gap without."], "caution": "Some of these results are doubtful; see the notes after them.", "structure": {"cell": {"a": 7.32, "b": 7.456, "c": 8.05, "alpha": 118.72, "beta": 86.32, "gamma": 117.21}, "sites": [["Ba", "1a", 0, 0, 0], ["Au", "2i", 0.2185, 0.8726, 0.5174], ["Te", "2i", 0.3414, 0.668, 0.0339], ["S", "2i", 0.0911, 0.7912, 0.2236], ["S", "2i", 0.3607, 0.9295, 0.793], ["S", "2i", 0.3901, 0.5145, 0.2116]], "relaxed_in": "r²SCAN+rVV10", "starting_structure": "a calculated one from the Alexandria database"}, "values": {"refractive_index_at_long_wavelengths": 2.6, "electronic_permittivity": 6.78, "refractive_index_at_589_nm": 2.93, "refractive_index_at_589_nm_by_polarisation": {"at 31° from b": 2.65, "at 61° from c": 2.95, "at 26° from a": 3.18}, "birefringence_at_long_wavelengths": 0.292, "birefringence_at_589_nm": 0.528, "abbe_number": null, "onset_of_direct_absorption_at_1_per_μm_eV": 2.73, "onset_above_band_gap_eV": 0.16, "onset_of_direct_absorption_at_10_per_μm_eV": 2.84, "direct_absorption_at_589_nm_per_μm": 0, "efficiency_of_an_ideal_solar_cell_0.5_μm_thick_by_direct_absorption_percent": 7.7}, "ground_state": {"method": "r²SCAN+rVV10", "program": "dft", "energy_above_hull_meV_per_atom": 141, "magnetic_order": "none"}, "notes_on_the_results": {"notes": ["Every transition is moved up by 0.60 eV, which makes the least direct gap 2.73 eV, as in HSE06. The band gap in HSE06 is 2.57 eV, and without phonons nothing is absorbed between the two.", "The transition across r²SCAN+rVV10's least direct gap, at a point near k = (0.06, −0.54, 0.34), is allowed: its Kane energy 2|p|²/m is 1.08 eV, as a mean over polarisations.", "Some polarisation reaches 1 per μm at 2.73 eV, and at 2.86 eV all of them do, a spread of 0.14 eV. The first polarisation lies at 38° from a and the last at 17° from c, 86° apart.", "Up to 10 eV, the mean ε₂, smoothed by 0.1 eV, has peaks of 11 at 3.4 eV and 6.6 at 7.5 eV.", "The mean index rises by 0.4101 from 656 to 486 nm, for an Abbe number of 4.7, which doesn't count, since the crystal absorbs at or near those wavelengths.", "Sunlight (AM1.5G) offers 5.4 mA/cm² above the band gap of 2.57 eV, of which a film 500 nm thick on a mirror, with no reflection at its front, absorbs 3.7 by direct transitions. With only the radiative loss of a perfect absorber with that gap, a film's efficiency would be 7.7%.", "Spin–orbit coupling, which is left out, narrows the least direct gap by 0.13 eV, and may move the onsets by as much."]}, "run_times": {"this_property": ["HSE06 single point with band energies (11 atoms, 36 k-points, bands at 13 k-points): 28 s on 16 vCPUs (AMD EPYC).", "r²SCAN+rVV10 single point with independent-particle optics (11 atoms, 60 k-points, 122 bands, k·p interpolation between the k-points): 30 s on 16 vCPUs (AMD EPYC).", "r²SCAN+rVV10 single point with independent-particle optics (11 atoms, 60 k-points, 1 k-point for the optics, 27 empty bands): 18 s on 16 vCPUs (AMD EPYC).", "Together these used 20 vCPU-minutes."]}}